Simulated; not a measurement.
{"property": "capture of carriers at a defect's level", "host": "β-Si₃N₄", "formula": "Si3N4", "space_group": "P6_3/m", "defect": "O on a site of N next to a vacancy of N", "symbol": "O_N–v_N", "level": "(-2/-3)", "lies_on": "site 1 of N's 2 kinds (3 Si at a mean 1.73 Å in the crystal) and site 2 of N's 2 kinds (3 Si at a mean 1.74 Å in the crystal)", "series": ["Capture at the levels of O_N–v_N in β-Si₃N₄", "Capture at the (-2/-3) level of O_N in β-Si₃N₄, alone and with a neighbouring defect", "Capture at the (-2/-3) level of v_N in β-Si₃N₄, alone and with a neighbouring defect"], "method": "Every value is calculated by DFT, and not measured, in our plane-wave PAW DFT code. Each is under its method's name: the screened hybrid HSE06; DD-r²SCAN, which is r²SCAN with a share of 1/ε∞ = 0.248 of unscreened exact exchange; the middle-range hybrid HISS; or plain r²SCAN, whose gap is too narrow. The cell has 168 sites, on r²SCAN's lattice, with one mean-value k-point and smooth cutoffs centred on 510 eV (HSE06 and HISS) and 540 eV (DD-r²SCAN and r²SCAN). Each charge's start came from a search of many sites, shapes and spins in r²SCAN and HSE06, on an earlier build. HSE06 relaxed those starts. To find two states that a downhill path joins, one charge's structure is then given the other charge and relaxed. Each method relaxed both states at those spins, and followed each along the line through the minima, with closed shells kept unpolarised. Lower electronic states were searched for at both minima's structures, and not at the other points. The points take a looser SCF tolerance than the default, which moved a test's energy by under 0.2 meV. Where the carrier leaves its orbital on the defect, the difference of the two curves is extended as a straight line. Levels have Kumagai and Oba's correction (Phys. Rev. B 89, 195205), and count from that method's own band edges. The ions beyond the cell are added, as a second vibration that a point charge displaces, to the relaxation energies, Huang–Rhys factors, light, barriers and cross-sections. Cross-sections follow Alkauskas, Yan and Van de Walle (Phys. Rev. B 90, 075202), on each method's anharmonic curves. All take HSE06's electron–phonon coupling with the bands within 26 meV of the edge, uncorrected for the cell's charge, and a point charge's Sommerfeld factor at HSE06's harmonic mean mass. That analysis is by our own code. There is no spin–orbit coupling, dispersion term, vibrational entropy or narrowing of the gap by vibrations.", "lab_check": {"result": "This kind missed most of the marks that were set before it was compared with measurements. Only its levels passed. The figures are HSE06's, mostly for Si, Ge and GaN, and no gate oxide or silicon nitride was checked.", "levels": "Passed in HSE06 and DD-r²SCAN, and missed in the other two. 55 of 57 were found, and missed by 0.13 eV on average (10% of the gap), and by up to 0.67. DD-r²SCAN's missed by 0.13, HISS's by 0.18 and r²SCAN's by 0.28. Differences within a host missed by 0.14 eV, which is 90% of their mean size, though those over 0.2 eV had the right sign in 93% of pairs. The only three in oxides (Ga₂O₃ and ZnO) were all about 0.4 eV too shallow (34 to 71% of their depth). HSE06's gaps of GaN and AlN are 8% too narrow, and the other hybrids' 5 to 16% too wide. Oxides' gaps may be further off.", "relaxation_energies": "Missed. 20 were too large by 0.17 eV on average (53% of the measured mean), as an offset and not a factor, and the other hybrids' were larger still. In GaN about 0.07 eV of that comes from how the measured ones are defined. Changes within a host were good to 28%, and those over 0.1 eV had the right sign in 96% of pairs. Ten phonon energies were 37% too low, largely as they leave out the ions beyond the cell.", "light": "Missed. All 16 energies were too low, by 0.45 eV on average (17%; DD-r²SCAN's missed by 12% and HISS's by 11%) and by up to 1.3 in ZnO, though changes over 0.2 eV within a host all had the right sign. Ten widths in GaN were within 11% on average, but their order was unreliable.", "cross_sections": "Missed badly. 30 of 44 got a value. The 16 that release under three times their relaxation energy were off by a median factor of 10, and by up to 10⁵. The other 14 were off by a median factor of about 6,000, and by up to 10¹⁰ or more, nearly all too low, as were all 7 at attractive centres.", "barriers": "Missed. The cross-sections' own had a value for only 11, which missed by 0.02 eV on average, or as much as their size. Of the 16 classical barriers on the curves, 8 were under 0.1 eV, and the rest were 0.12 to 2.3 eV. So a high barrier or a small cross-section here doesn't show that the real capture is slow."}, "known_error": "A random sample, of 69 levels of 25 defects, was repeated in HSE06 in a cell about twice as large, at one k-point. In gaps over 2 eV the levels moved by 0.3% of the gap on average, the relaxation energies by 1.5% of their mean and the barriers by 5% of theirs. In narrower gaps those were 1.3%, 7% and 27%, the last mostly in a few cases. Cross-sections typically moved under twofold, but at worst by over 10⁵ (in Ge). By the later, fuller set of those repeats, about one in nine distances between the minima, and one in seven Huang–Rhys factors, moved by 10% or more. Searching 26 crossings in all coordinates changed their barriers by about 20% of their mean, and lowered 5 by over 0.1 eV. In a small cell, VASP's HSE06 repeated 172 sums of the two relaxation energies to 0.3% of their mean in the wider gaps, and to 0.5% in the narrower. In one more it ended in another electronic state, and was 55% higher. A barrier that rests on an extended curve is rough. Searching 61 defects again, with three times the random moves, found a lower state at 7 of their 183 stable charges (4%).", "definitions": "Q is the mass-weighted distance along the straight line from the higher charge's minimum (x = 0) to the lower's (x = 1). A charge's relaxation energy is its energy at the other's structure above its own minimum. Its phonon energy is from the cell's curvature along Q about that minimum, and its Huang–Rhys factor counts the phonons in its relaxation. A barrier on the curves is the least classical energy at which the two states meet, with the carrier at its band's edge. Tunnelling or a crossing off the line can make a real activation energy far lower, and a repulsive centre's field adds to it. Marcus's is (released − λ)²/4λ, for the mean relaxation energy λ, where the two are within twofold. A capture is inverted if it releases more than the final charge's relaxation energy. Light's energies are vertical ones, between the level and that band's edge. They're given where they lie in the gap and both charges keep the carrier on the defect, and don't show that it glows. A width is at half height, for a Gaussian. It takes one vibration along the line for all those in the cell, and so is narrower than they would give wherever soft and stiff ones both take part. A cross-section is for direct capture by many phonons alone, into one final structure, and is the coefficient over √(3kT/m), with the density-of-states mass. It leaves out capture through excited or hydrogen-like states, other vibrations, Auger capture and light, so a real one can be far larger. The carrier is taken to be in its band, though many oxides trap holes by themselves. A host's atom between the sites, with an empty site beside it, has sometimes just swung aside by about 1 Å, with its bonds whole. A small v is a vacancy.", "band_gap_eV": {"HSE06": 5.77, "DD-r²SCAN": 6.95, "HISS": 6.62, "r²SCAN": 4.99}, "level_above_valence_band_eV": {"HSE06": 5.12, "DD-r²SCAN": 5.62, "HISS": 5.71, "r²SCAN": 4.4}, "distance_between_the_minima_u½Å": {"HSE06": 2.44, "DD-r²SCAN": 2.01, "HISS": 1.95, "r²SCAN": 2.32}, "longest_move_of_an_atom_Å": {"HSE06": 0.28, "DD-r²SCAN": 0.2, "HISS": 0.19, "r²SCAN": 0.26}, "part_of_each_relaxation_energy_from_ions_beyond_the_cell_eV": 0.21, "states": [{"charge": -2, "net_spin_μB": 0, "structure_in_HSE06": "One O lies 0.39 Å from a 3-fold site of N, with 2 Si at 1.58 to 1.61 Å. Of the host's other atoms, these have drawn together: Si–Si from 3.00 to 2.37 Å, Si–Si from 3.05 to 2.31 Å and Si–Si from 3.05 to 2.31 Å. Of the host's other atoms, these have drawn apart: Si–N from 1.73 to 2.45 Å.", "relaxation_energy_eV": {"HSE06": 1.02, "DD-r²SCAN": 1.05, "HISS": 1.08, "r²SCAN": 0.99}, "phonon_energy_meV": {"HSE06": 33, "DD-r²SCAN": 42, "HISS": 44, "r²SCAN": 34}, "Huang_Rhys_factor": {"HSE06": 26.0, "DD-r²SCAN": 22.0, "HISS": 21.0, "r²SCAN": 25.0}}, {"charge": -3, "net_spin_μB": 1, "structure_in_HSE06": "One Si lies between the sites, with 1 O at 1.61 Å, 2 N at 1.79 Å and 1 Si at 2.31 Å. One O lies 0.39 Å from a 3-fold site of N, with 2 Si at 1.58 to 1.61 Å. A 4-fold site of Si is empty, 1.00 Å from the Si and 1.70 Å from the O. Those two atoms are 1.61 Å apart. Of the host's other atoms, these have drawn together: Si–Si from 3.05 to 2.29 Å and Si–Si from 3.05 to 2.29 Å.", "relaxation_energy_eV": {"HSE06": 1.0, "DD-r²SCAN": 1.01, "HISS": 1.01, "r²SCAN": 0.97}, "phonon_energy_meV": {"HSE06": 36, "DD-r²SCAN": 42, "HISS": 43, "r²SCAN": 37}, "Huang_Rhys_factor": {"HSE06": 24.0, "DD-r²SCAN": 21.0, "HISS": 20.0, "r²SCAN": 22.0}}], "electron_capture": {"reaction": "O_N–v_N(-2) + e⁻ → O_N–v_N(-3)", "centre": "repulsive", "energy_released_eV": {"HSE06": 0.64, "DD-r²SCAN": 1.33, "HISS": 0.91, "r²SCAN": 0.59}, "barrier_on_the_curves_eV": {"HSE06": 0.03, "DD-r²SCAN": 0.03, "HISS": 0.0, "r²SCAN": 0.04}, "Marcus's_barrier_eV": {"HSE06": 0.03, "DD-r²SCAN": 0.02, "HISS": 0.0, "r²SCAN": 0.04}, "emitted_light_eV": {"DD-r²SCAN": 0.32}, "absorbed_light_that_frees_the_carrier_eV": {"HSE06": 1.66, "DD-r²SCAN": 2.38, "HISS": 1.99, "r²SCAN": 1.58}, "doubts_on_the_cross_section": "A point charge overstates the repulsion of so heavy or weakly screened a carrier.", "direct_multiphonon_cross_section_at_300_K_cm²": {"HSE06": 4.4e-21, "DD-r²SCAN": 5.6e-21, "HISS": 8.4e-21, "r²SCAN": 3.4e-21}, "its_range_among_the_hybrids_in_decades": 0.3, "in_HSE06": {"coupling_eV_per_u½Å": 0.011, "coupling_taken_at": "O_N–v_N(-3)", "Sommerfeld_factor_at_300_K": 1.1e-05, "coefficient_at_300_K_cm³_per_s": 6.1e-14, "cross_section_cm²": {"150 K": 1.3e-22, "450 K": 2.3e-20}, "its_activation_energy_near_300_K_eV": 0.11}}, "hole_capture": {"reaction": "O_N–v_N(-3) + h⁺ → O_N–v_N(-2)", "centre": "attractive", "energy_released_eV": {"HSE06": 5.12, "DD-r²SCAN": 5.62, "HISS": 5.71, "r²SCAN": 4.4}, "barrier_on_the_curves_eV": {"HSE06": "over 2.5", "DD-r²SCAN": "over 2.5", "HISS": "over 2.5", "r²SCAN": "over 2.5"}, "Marcus's_barrier_eV": {"HSE06": "over 2.5", "DD-r²SCAN": "over 2.5", "HISS": "over 2.5", "r²SCAN": "over 2.5"}, "emitted_light_eV": {"HSE06": 4.1, "DD-r²SCAN": 4.57, "HISS": 4.64, "r²SCAN": 3.41}, "its_width_at_0_K_eV": {"HSE06": 0.55, "DD-r²SCAN": 0.58, "HISS": 0.6, "r²SCAN": 0.55}, "absorbed_light_that_frees_the_carrier_eV": {"DD-r²SCAN": 6.63}, "doubts_on_the_cross_section": "In HSE06 the capture releases over three times its relaxation energy, where one vibration gives far too little, and other routes usually take over. An attractive centre often captures much faster through its hydrogen-like states.", "direct_multiphonon_cross_section_at_300_K_cm²": {"HSE06": "under 1e-24", "DD-r²SCAN": "under 1e-24", "HISS": "under 1e-24", "r²SCAN": "under 1e-24"}, "in_HSE06": {"coupling_eV_per_u½Å": 0.0074, "coupling_taken_at": "O_N–v_N(-2)", "Sommerfeld_factor_at_300_K": 62.0}}, "agreement_between_methods": {"the_level_lies": {"in the gap's upper half": "HSE06, DD-r²SCAN, HISS and r²SCAN"}, "the_lower_barrier_on_the_curves_is": {"the electron's": "HSE06, DD-r²SCAN, HISS and r²SCAN"}, "the_electron's_capture_is": {"not inverted": "HSE06, HISS and r²SCAN", "inverted": "DD-r²SCAN"}, "the_hole's_capture_is": {"inverted": "HSE06, DD-r²SCAN, HISS and r²SCAN"}, "range_of_λ_among_the_hybrids_as_percent_of_its_mean": 3}, "atoms_in_HSE06": {"orbital_that_takes_the_carrier": "By Löwdin's projections at x = 0.5 and one k-point, which can make like atoms differ, it has 31% on Si3 (mostly s), 12% on Si4 (mostly p), 12% on Si5 (mostly p), 7% on N2 (mostly p) and 7% on N1 (mostly p), and 7% on the half of the atoms that is furthest from the defect.", "bonds_and_near_distances_that_change_most_Å_from_-2_to_-3": ["Si3–N1 1.962 → 2.034", "Si3–N2 1.960 → 2.031", "Si3–Si2 2.367 → 2.308", "Si4–N3 1.744 → 1.784", "Si5–N4 1.744 → 1.784", "N2–Si6 1.712 → 1.681"], "columns": "atom | place at x = 0, in Å from the defect's middle | move to x = 1, in Å | moments at x = 0 and 1, in μB | Bader charges likewise", "nearest_atoms": ["O1 | 0.00 0.00 0.00 | 0.08 0.03 0.00 | 0.00 0.01 | -1.71 -1.71", "Si1 | -1.35 0.82 0.00 | 0.05 -0.02 0.00 | 0.00 0.00 | 3.24 3.23", "Si2 | 1.57 -0.38 0.01 | -0.03 -0.28 0.00 | 0.00 0.03 | 2.60 2.04", "Si3 | 0.64 -2.56 0.01 | -0.08 -0.19 0.00 | 0.00 0.28 | 1.74 1.70", "N1 | -0.72 -2.67 -1.40 | -0.12 0.05 -0.06 | 0.00 0.07 | -2.34 -2.34", "N2 | -0.72 -2.68 1.42 | -0.12 0.05 0.06 | 0.00 0.07 | -2.34 -2.34", "Si4 | 2.25 -3.24 -1.50 | 0.03 0.01 0.07 | 0.00 0.12 | 1.85 1.79", "Si5 | 2.25 -3.24 1.52 | 0.03 0.01 -0.07 | 0.00 0.12 | 1.85 1.79", "N3 | 1.53 -2.79 -3.03 | 0.00 -0.01 0.04 | 0.00 0.00 | -2.41 -2.40", "N4 | 1.54 -2.79 3.05 | 0.00 -0.01 -0.04 | 0.00 0.00 | -2.41 -2.40", "Si6 | -2.17 -3.58 1.45 | -0.05 0.01 0.02 | 0.00 0.02 | 3.17 3.18"]}, "curves_in_HSE06": {"columns": "x | Q in u½Å | the cell's energy in eV above its own minimum, of O_N–v_N(-2) | of O_N–v_N(-3). Brackets mark a point that the curve leaves out, as one charge's electrons are changing their state there or before it, and a dash one that wasn't obtained.", "points": ["-1.78 | -4.35 | 2.660 | –", "-1.35 | -3.30 | 1.430 | –", "-0.90 | -2.19 | 0.606 | (2.259)", "-0.43 | -1.04 | 0.135 | (1.462)", "0.00 | 0.00 | 0.000 | 0.797", "0.25 | 0.61 | 0.048 | 0.471", "0.50 | 1.22 | 0.195 | 0.219", "0.75 | 1.83 | 0.448 | 0.057", "1.00 | 2.44 | 0.813 | 0.000", "1.40 | 3.41 | 1.632 | 0.154", "1.78 | 4.34 | 2.710 | 0.611", "2.16 | 5.29 | 4.102 | 1.404", "2.57 | 6.28 | 5.864 | 2.597"]}, "host_crystal": {"primitive_cell_Å": ["0.0000 0.0000 -2.9061", "3.8027 -6.5865 0.0000", "-7.6055 0.0000 0.0000"], "supercell_matrix": [[0, 2, 1], [0, 1, -1], [-4, -1, 0]], "nearest_image_Å": 13.2, "means_over_directions_in_r²SCAN": {"optical_permittivity": 4.02, "static_permittivity": 7.75, "mean_longitudinal_optical_phonon_meV": 130}, "masses_of_one_band_and_valley_in_HSE06": {"electron": {"density_of_states": 0.71, "harmonic_mean": 0.47}, "hole": {"density_of_states": 1.0, "harmonic_mean": 0.96}}}, "run_times": ["HSE06 relaxation and search for lower electronic states in our DFT code, 3 runs (167 atoms): 17 to 27 s each on one H100.", "HSE06 in our DFT code: both charges' relaxations, the points of both curves, and the searches for lower electronic states (167 atoms): 153 s on one H100.", "HSE06 relaxation of the perfect supercell, and band edges in the primitive cell, in our DFT code (168 atoms): 12 s on one H200.", "HSE06 electron–phonon couplings with the band edges in our DFT code (167 atoms): 108 s on one H100.", "DD-r²SCAN in our DFT code: both charges' relaxations, the points of both curves, and the searches for lower electronic states (167 atoms): 176 s on one H100.", "DD-r²SCAN relaxation of the perfect supercell, and band edges in the primitive cell, in our DFT code (168 atoms): 16 s on one H200.", "HISS in our DFT code: both charges' relaxations, the points of both curves, and the searches for lower electronic states (167 atoms): 160 s on one H100.", "HISS relaxation of the perfect supercell, and band edges in the primitive cell, in our DFT code (168 atoms): 27 s on one H200.", "r²SCAN in our DFT code: both charges' relaxations, the points of both curves, and the searches for lower electronic states (167 atoms): 534 s on 32 vCPUs (AMD EPYC 9755).", "r²SCAN relaxation of the perfect supercell, and band edges in the primitive cell, in our DFT code (168 atoms): 9 s on 32 vCPUs (AMD EPYC)."]}